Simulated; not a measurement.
{"formula": "Na2CdIrCl8", "space_group": "P2/m", "property": "magnetic ground state among collinear orders", "method": {"name": "r²SCAN+rVV10", "program": "The DFT code, and the DFT code for spin–orbit coupling, in r²SCAN's locally collinear form", "known_error": "On insulators without a U in our tests, it told rightly whether a magnet has a net moment or is an antiferromagnet in 124 of 135, missed measured ordered moments by 0.4 μB on average, and gave an order to 9 of 22 that really have none. Its competing phases and elements may have used any of our builds. Put on one zero, their energies agreed within 0.13 meV per atom in nine of ten, but about one magnetic run in fifty ended in another state."}, "notes": ["The moments are spins alone, and a site's is that within a sphere whose radius is about 0.4 of its atom's shortest bond. That holds only a third to three quarters of a 4d or 5d ion's spin.", "A label such as Cl2 counts that element's sites, in the structure's order.", "The values with spin–orbit coupling rest on a further run, with no atom moved and the spins started along c. All the others leave it out.", "The ground state's two gaps alone don't show whether spin–orbit coupling has inverted the bands.", "Without a U, the gap in r²SCAN+rVV10 of a compound with moments on an open d shell can be several times too narrow.", "The magnetic orders were compared without spin–orbit coupling, which is strong on Ir, and can change which is lowest."], "caution": "Some of these results are doubtful; see the notes after them.", "structure": {"cell": {"a": 5.864, "b": 7.9, "c": 6.194, "beta": 92.51}, "sites": [["Na", "2i", 0, 0.2512, 0], ["Cd", "1g", 0.5, 0, 0.5], ["Ir", "1h", 0.5, 0.5, 0.5], ["Cl", "2m", 0.2445, 0, 0.1757], ["Cl", "2n", 0.2793, 0.5, 0.1819], ["Cl", "4o", 0.2724, 0.2869, 0.6391]], "relaxed_in": "r²SCAN+rVV10", "starting_structure": "a calculated one from the Alexandria database"}, "values": {"magnetic_order": "antiferromagnetic", "kind_of_order_is_decided_in_this_method": true, "net_moment_μB_per_formula_unit": 0.0, "site_moments_μB": {"Ir": [0.48, -0.48], "Cl2": [0.06, -0.06]}, "with_spin_orbit": {"sizes_of_spin_moments_μB": {"Ir": 0.05}}, "without_it_on_the_same_k_points": {"sizes_of_spin_moments_μB": {"Ir": 0.48}}, "list_of_orders": [{"order": "the ground state's order (spins opposed in all of the Ir–Ir pairs at 5.86 Å, all at 6.19 Å and none at 7.90 Å)", "energy_meV_per_magnetic_atom": -7.8}, {"order": "spins opposed in all of the Ir–Ir pairs at 5.86 Å, all at 6.19 Å and all at 7.90 Å", "energy_meV_per_magnetic_atom": -7.4}, {"order": "spins opposed in none of the Ir–Ir pairs at 5.86 Å, all at 6.19 Å and none at 7.90 Å", "energy_meV_per_magnetic_atom": -6.9}, {"order": "spins opposed in none of the Ir–Ir pairs at 5.86 Å, all at 6.19 Å and all at 7.90 Å", "energy_meV_per_magnetic_atom": -6.3}, {"order": "parallel spins", "energy_meV_per_magnetic_atom": 0}]}, "ground_state": {"method": "r²SCAN+rVV10", "program": "The DFT code, and the DFT code for spin–orbit coupling, in r²SCAN's locally collinear form", "energy_above_hull_meV_per_atom": 56}, "notes_on_the_results": {"notes": ["By their coarse meshes of k-points, the list's energies can be several meV off.", "Spins are opposed in all of the Ir–Ir pairs at 5.86 Å and in all at 6.19 Å. The spins form alternating (1 0 −1) layers, 4.4 Å apart.", "This is the lowest state found from nine collinear starts. The list's distances and energies, per Ir, are from rougher runs with fewer k-points, on the structure relaxed from parallel spins. With the full k-points, and relaxed only where that promised a gain, this state lies 7.1 meV per Ir below parallel spins. Relaxing this order promised next to no gain, so its structure is the one to which the parallel start relaxed. The list leaves out further states, from +0.8 up.", "The two runs' gaps are 0.40 eV with the coupling and 0.23 eV without it. The gap with the coupling is given as it stands, so its difference from the ground state's own gap includes the change of PAW data. The spins' common axis was held where it started, and another may be lower in energy.", "With spin–orbit coupling, Ir's spin density can point many ways within each atom, and r²SCAN has no unique form for that. The run with it takes the locally collinear form, which follows the spin's direction at each point. The gap and Ir's spin can depend strongly on that choice, and on the code. The projected form, which is the DFT code's default and takes only the spin along one axis, tends to give narrower gaps, and the multicollinear form wider ones. None is known to be the most accurate.", "The integral of the spin density's size, whatever its direction, is 1.07 μB per formula unit with the coupling and 1.01 without it."]}}